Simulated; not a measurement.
{"formula": "Cd4As2Br3", "space_group": "Pa-3", "property": "relaxed structure and ground state", "method": {"name": "LAK", "program": "VASP 6.6.1", "in_general": "The crystal is relaxed with density functional theory in VASP, a plane-wave PAW code, using LAK, a meta-GGA functional, with spin. DFT starts from a learned potential's guess (PET-MAD or PET-OMat) where that lies near the starting structure, and from the starting structure too where the guess goes far. A few collinear magnetic orders are tried wherever a moment survives, and the relaxation keeps the starting symmetry unless such an order lowers it. All this is at 0 K, for perfectly ordered crystals, without zero-point energy, spin–orbit coupling, a Hubbard U or long-range dispersion forces. VASP gives the energies, forces and stresses, and our own optimiser moves the atoms and the cell, with the stress corrected for the finite cutoff."}, "structure": {"cell": {"a": 12.992}, "sites": [["Cd", "8c", 0.2228, 0.2228, 0.2228], ["Cd", "24d", 0.0112, 0.7497, 0.4711], ["As", "8c", 0.1065, 0.1065, 0.1065], ["As", "8c", 0.4461, 0.4461, 0.4461], ["Br", "24d", 0.0695, 0.732, 0.684]], "relaxed_in": "LAK", "starting_structure": "a measured one from the Crystallography Open Database", "before_relaxation": {"space_group": "Pa-3", "cell": {"a": 12.625}, "sites": [["Cd", "8c", 0.2197, 0.2197, 0.2197], ["Cd", "24d", 0.0124, 0.7491, 0.4737], ["As", "8c", 0.1024, 0.1024, 0.1024], ["As", "8c", 0.4452, 0.4452, 0.4452], ["Br", "24d", 0.0683, 0.738, 0.6875]]}}, "values": {"volume_Å3_per_atom": 30.46, "density_g_per_cm3": 5.08, "formation_energy_eV_per_atom": -0.722, "band_gap_eV": 1.41, "least_direct_gap_eV": 1.41, "magnetic_order": "none"}, "measured": ["Measured at 150 K: a = 12.625 Å (Kars et al., Acta Crystallographica E, 2014; COD 2239407). The relaxed volume is 9.0% larger. In the measured cell, the relaxed fractional coordinates put every atom within 0.09 Å of its measured place."], "notes_on_the_results": {"notes": ["Relaxed Cd₄As₂Br₃: space group Pa-3, 72 atoms in the primitive cell, 30.46 Å³ per atom, 5.08 g/cm³", "Neighbours: Cd1 has 1 As at 2.62 Å and 3 Br at 2.81 Å [CdAsBr₃, with angles of 91 and 125°]. Cd2 has 2 As at 2.61 and 2.63 Å and 2 Br at 2.88 and 3.04 Å [CdAs₂Br₂, with angles of 84 to 140°]. As1 has 4 Cd (3 at 2.61 and 1 at 2.62 Å). As2 has 1 As at 2.43 Å and 3 Cd at 2.63 Å. Br has 3 Cd (1 at 2.81, 1 at 2.88 and 1 at 3.04 Å). The shortest Cd–Cd distance is 3.96 Å.", "Formation energy: −0.722 eV per atom, from hcp Cd (space group P6_3/mmc), grey As (space group R-3m) and solid Br₂ (space group Cmce).", "Magnetism: no moments survive from a start with parallel spins.", "Band gap (LAK): 1.41 eV, direct, at Γ."]}, "run_times": {"this_calculation": ["The learned potential PET-MAD, first guess at the structure, which DFT may not use (72 atoms): 17 s on 4 vCPUs (AMD EPYC).", "VASP, LAK single point, 2 runs (72 atoms): 39 min (4 k-points, spin-polarised, light settings) and 45 min (3×3×3 k-mesh) on 16 vCPUs.", "The learned potential PET-OMat, finite-difference Hessian to precondition DFT's relaxation (72 atoms): 14 s on 4 vCPUs (AMD EPYC).", "VASP, LAK relaxation (72 atoms, 4 k-points, 7 steps): 1.8 h on 16 vCPUs (AMD EPYC).", "VASP, LAK single point with band energies (72 atoms, 4 k-points, bands at 8 k-points): 70 min on 16 vCPUs (AMD EPYC).", "Together these used 70 vCPU-hours."]}}